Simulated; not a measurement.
{"material": "amorphous Hf₀.₈Ti₀.₂O₁.₂₂N₀.₅₂ on 4H-SiC", "family": "amorphous insulators on GaN and silicon carbide", "design": {"channel": "4H-SiC", "host": "Hf", "guest": "Ti", "share": 0.2, "nitrogen": 0.3}, "what": "one periodic stack of amorphous Hf₀.₈Ti₀.₂O₁.₂₂N₀.₅₂ and 4H-SiC(0001), with two interfaces", "formula": "Hf29Ti7C120H24N22O51Si120", "method": "Quenched from the melt with the learned potential PET-MAD, and partly relaxed in r²SCAN with the channel's inner planes held. The barriers use this stack's line-up, HSE06 edges for the channel, and dielectric-dependent PBE0 edges for the vibrating glass. The channel is two mirrored halves, whose backs are capped with hydrogen and face each other across a gap.", "check_against_measurements": {"summary": "Barriers for holes were compared with 18 photoemission values from three groups, mostly of simple oxides on GaN. A change of insulator within one group's values was 0.63 eV off, against 1.03 eV for predicting no change, but among the metal oxides alone it was hardly better than predicting no change. Barriers for electrons failed the same check (1.6 eV off, no better than no change), and oxynitrides, the interface's own dipole and the other properties are unchecked.", "properties": {"barrier for holes": {"bar": "missed, with an error in a change of 0.63 eV, where 0.5 was allowed and predicting no change gives 1.03", "least_change_taken_as_resolved": "0.65 eV"}}, "failed": {"barrier for electrons": "an error in a change of 1.63 eV, against a bar of 0.50 and 1.60 for predicting no change"}}, "known_limit": "Against 12 measured cases on GaN and SiC, ten of this method's conduction edges were within about 0.8 eV, as often high as low. MgO's was about 3 eV too low, and that of an oxide of Al and Ti 1.5 eV too high. So a change in the barrier for electrons between insulators was no better than predicting none.", "caveats": ["By our own rule, a cell is partly crystallised if its cations' strongest Bragg peak is over half a perfect crystal's. Glassy ones have 0.15 to 0.4 of it, and some lie between.", "The hybrid's gaps of these glasses can miss those of real films by about 2 eV either way. Silica's is 9.9 eV against a measured 8.9 (Afanas'ev and Stesmans, 2000), and MgO's barriers on GaN are 2.3 eV for holes and 0.1 for electrons, against a measured 1.2 and 2.8 (Supardan and colleagues, 2019)."], "against_photoemission": "This very pair wasn't compared. In the check's HfO₂ on 4H-SiC, the insulator's conduction edge over the channel's valence edge is 0.23 eV above one group's measured value, and the barrier for holes is 0.57 eV above one group's measured value. Nitrogen moves the valence edge, and this design may miss by another amount.", "quench_ps": 13.8, "partly_crystallised": false, "strongest_bragg_peak_of_the_cations": 0.373, "barriers_ev": {"electrons": -0.321, "holes": 1.177}, "r2scan_gap_at_one_k_point_ev": 1.531, "largest_force_left_ev_angstrom": 0.073, "structure_from_learned_potential": {"lattice_angstrom": [[9.228, 5.328, 0.0], [-9.228, 5.328, 0.0], [0.0, 0.0, 43.78]], "sites_fractional": [["Si", 0.996, 0.5017, 0.6258], ["Si", 0.1627, 0.8344, 0.6253], ["Si", 0.9945, 0.9982, 0.6263], ["Si", 0.1598, 0.3336, 0.625], ["Si", 0.3284, 0.6673, 0.6249], ["Si", 0.3289, 0.1701, 0.6251], ["Si", 0.4957, 0.4999, 0.6254], ["Si", 0.6613, 0.8357, 0.6266], ["Si", 0.4944, 1.0, 0.6266], ["Si", 0.662, 0.3296, 0.6273], ["Si", 0.8258, 0.6667, 0.6251], ["Si", 0.8285, 0.1663, 0.6283], ["C", 0.1627, 0.6672, 0.611], ["C", 0.3306, 0.0023, 0.6117], ["C", 0.1607, 0.1668, 0.6116], ["C", 0.3283, 0.4992, 0.6114], ["C", 0.4962, 0.8351, 0.6117], ["C", 0.4987, 0.3343, 0.6117], ["C", 0.6606, 0.6685, 0.612], ["C", 0.8291, 0.0008, 0.6123], ["C", 0.6629, 0.1645, 0.6126], ["C", 0.8271, 0.4984, 0.612], ["C", 0.9952, 0.8331, 0.6111], ["C", 0.9939, 0.3327, 0.6121], ["Si", 0.1659, 0.6667, 0.5683], ["Si", 0.3333, 0.0005, 0.5685], ["Si", 0.1654, 0.1665, 0.5684], ["Si", 0.3323, 0.4997, 0.5683], ["Si", 0.4997, 0.8342, 0.5685], ["Si", 0.5003, 0.3335, 0.5685], ["Si", 0.6656, 0.6673, 0.5686], ["Si", 0.8324, 0.0003, 0.5689], ["Si", 0.6662, 0.1661, 0.569], ["Si", 0.832, 0.4994, 0.5687], ["Si", 0.9992, 0.8334, 0.5684], ["Si", 0.9986, 0.3328, 0.5687], ["C", 0.1667, 0.5, 0.5542], ["C", 0.3333, 0.8333, 0.5542], ["C", 0.1667, 1.0, 0.5542], ["C", 0.3333, 0.3333, 0.5542], ["C", 0.5, 0.6667, 0.5542], ["C", 0.5, 0.1667, 0.5542], ["C", 0.6667, 0.5, 0.5542], ["C", 0.8333, 0.8333, 0.5542], ["C", 0.6667, 1.0, 0.5542], ["C", 0.8333, 0.3333, 0.5542], ["C", 0.0, 0.6667, 0.5542], ["C", 0.0, 0.1667, 0.5542], ["Si", 0.1667, 0.5, 0.5109], ["Si", 0.3333, 0.8333, 0.5109], ["Si", 0.1667, 1.0, 0.5109], ["Si", 0.3333, 0.3333, 0.5109], ["Si", 0.5, 0.6667, 0.5109], ["Si", 0.5, 0.1667, 0.5109], ["Si", 0.6667, 0.5, 0.5109], ["Si", 0.8333, 0.8333, 0.5109], ["Si", 0.6667, 1.0, 0.5109], ["Si", 0.8333, 0.3333, 0.5109], ["Si", 0.0, 0.6667, 0.5109], ["Si", 0.0, 0.1667, 0.5109], ["C", 0.1667, 0.6667, 0.4965], ["C", 0.3333, 0.0, 0.4965], ["C", 0.1667, 0.1667, 0.4965], ["C", 0.3333, 0.5, 0.4965], ["C", 0.5, 0.8333, 0.4965], ["C", 0.5, 0.3333, 0.4965], ["C", 0.6667, 0.6667, 0.4965], ["C", 0.8333, 0.0, 0.4965], ["C", 0.6667, 0.1667, 0.4965], ["C", 0.8333, 0.5, 0.4965], ["C", 0.0, 0.8333, 0.4965], ["C", 0.0, 0.3333, 0.4965], ["Si", 0.1667, 0.6667, 0.4534], ["Si", 0.3333, 0.0, 0.4534], ["Si", 0.1667, 0.1667, 0.4534], ["Si", 0.3333, 0.5, 0.4534], ["Si", 0.5, 0.8333, 0.4534], ["Si", 0.5, 0.3333, 0.4534], ["Si", 0.6667, 0.6667, 0.4534], ["Si", 0.8333, 0.0, 0.4534], ["Si", 0.6667, 0.1667, 0.4534], ["Si", 0.8333, 0.5, 0.4534], ["Si", 0.0, 0.8333, 0.4534], ["Si", 0.0, 0.3333, 0.4534], ["C", 1.0, 0.5, 0.4392], ["C", 0.1667, 0.8333, 0.4392], ["C", 0.0, 0.0, 0.4392], ["C", 0.1667, 0.3333, 0.4392], ["C", 0.3333, 0.6667, 0.4392], ["C", 0.3333, 0.1667, 0.4392], ["C", 0.5, 0.5, 0.4392], ["C", 0.6667, 0.8333, 0.4392], ["C", 0.5, 1.0, 0.4392], ["C", 0.6667, 0.3333, 0.4392], ["C", 0.8333, 0.6667, 0.4392], ["C", 0.8333, 0.1667, 0.4392], ["Si", 1.0, 0.5, 0.3959], ["Si", 0.1667, 0.8333, 0.3959], ["Si", 0.0, 0.0, 0.3959], ["Si", 0.1667, 0.3333, 0.3959], ["Si", 0.3333, 0.6667, 0.3959], ["Si", 0.3333, 0.1667, 0.3959], ["Si", 0.5, 0.5, 0.3959], ["Si", 0.6667, 0.8333, 0.3959], ["Si", 0.5, 1.0, 0.3959], ["Si", 0.6667, 0.3333, 0.3959], ["Si", 0.8333, 0.6667, 0.3959], ["Si", 0.8333, 0.1667, 0.3959], ["C", 0.1667, 0.6667, 0.3815], ["C", 0.3333, 0.0, 0.3815], ["C", 0.1667, 0.1667, 0.3815], ["C", 0.3333, 0.5, 0.3815], ["C", 0.5, 0.8333, 0.3815], ["C", 0.5, 0.3333, 0.3815], ["C", 0.6667, 0.6667, 0.3815], ["C", 0.8333, 0.0, 0.3815], ["C", 0.6667, 0.1667, 0.3815], ["C", 0.8333, 0.5, 0.3815], ["C", 0.0, 0.8333, 0.3815], ["C", 0.0, 0.3333, 0.3815], ["H", 0.1667, 0.6667, 0.3571], ["H", 0.3333, 0.0, 0.3571], ["H", 0.1667, 0.1667, 0.3571], ["H", 0.3333, 0.5, 0.3571], ["H", 0.5, 0.8333, 0.3571], ["H", 0.5, 0.3333, 0.3571], ["H", 0.6667, 0.6667, 0.3571], ["H", 0.8333, 0.0, 0.3571], ["H", 0.6667, 0.1667, 0.3571], ["H", 0.8333, 0.5, 0.3571], ["H", 0.0, 0.8333, 0.3571], ["H", 0.0, 0.3333, 0.3571], ["Si", 0.0015, 0.5009, 0.9997], ["Si", 0.1712, 0.8326, 0.9981], ["Si", 0.0065, 0.0006, 0.0], ["Si", 0.1723, 0.3363, 0.0015], ["Si", 0.3366, 0.6669, 0.9994], ["Si", 0.336, 0.1645, 0.999], ["Si", 0.4994, 0.4967, 0.0009], ["Si", 0.6707, 0.8359, 0.0002], ["Si", 0.503, 0.9983, 0.9988], ["Si", 0.6684, 0.3319, 0.9994], ["Si", 0.8369, 0.6668, 0.9993], ["Si", 0.839, 0.1664, 0.9993], ["C", 0.1688, 0.6663, 0.0136], ["C", 0.3368, 0.9983, 0.0135], ["C", 0.1713, 0.1673, 0.0145], ["C", 0.3367, 0.5023, 0.0149], ["C", 0.5024, 0.8341, 0.0141], ["C", 0.5017, 0.3307, 0.014], ["C", 0.6688, 0.6663, 0.0141], ["C", 0.8391, 0.0009, 0.0142], ["C", 0.6693, 0.1651, 0.0133], ["C", 0.8339, 0.4988, 0.014], ["C", 0.0047, 0.8332, 0.0136], ["C", 0.0024, 0.3348, 0.0143], ["Si", 0.1669, 0.6668, 0.0571], ["Si", 0.3339, 0.9995, 0.057], ["Si", 0.1675, 0.1665, 0.0575], ["Si", 0.334, 0.5008, 0.0578], ["Si", 0.5002, 0.8337, 0.0573], ["Si", 0.5003, 0.3326, 0.0573], ["Si", 0.6672, 0.6668, 0.0572], ["Si", 0.8346, 0.0003, 0.0574], ["Si", 0.6668, 0.1661, 0.057], ["Si", 0.8332, 0.4997, 0.0573], ["Si", 0.001, 0.8333, 0.0571], ["Si", 0.0001, 0.3336, 0.0574], ["C", 0.1667, 0.5, 0.0718], ["C", 0.3333, 0.8333, 0.0718], ["C", 0.1667, 1.0, 0.0718], ["C", 0.3333, 0.3333, 0.0718], ["C", 0.5, 0.6667, 0.0718], ["C", 0.5, 0.1667, 0.0718], ["C", 0.6667, 0.5, 0.0718], ["C", 0.8333, 0.8333, 0.0718], ["C", 0.6667, 1.0, 0.0718], ["C", 0.8333, 0.3333, 0.0718], ["C", 0.0, 0.6667, 0.0718], ["C", 0.0, 0.1667, 0.0718], ["Si", 0.1667, 0.5, 0.115], ["Si", 0.3333, 0.8333, 0.115], ["Si", 0.1667, 1.0, 0.115], ["Si", 0.3333, 0.3333, 0.115], ["Si", 0.5, 0.6667, 0.115], ["Si", 0.5, 0.1667, 0.115], ["Si", 0.6667, 0.5, 0.115], ["Si", 0.8333, 0.8333, 0.115], ["Si", 0.6667, 1.0, 0.115], ["Si", 0.8333, 0.3333, 0.115], ["Si", 0.0, 0.6667, 0.115], ["Si", 0.0, 0.1667, 0.115], ["C", 0.1667, 0.6667, 0.1294], ["C", 0.3333, 0.0, 0.1294], ["C", 0.1667, 0.1667, 0.1294], ["C", 0.3333, 0.5, 0.1294], ["C", 0.5, 0.8333, 0.1294], ["C", 0.5, 0.3333, 0.1294], ["C", 0.6667, 0.6667, 0.1294], ["C", 0.8333, 0.0, 0.1294], ["C", 0.6667, 0.1667, 0.1294], ["C", 0.8333, 0.5, 0.1294], ["C", 0.0, 0.8333, 0.1294], ["C", 0.0, 0.3333, 0.1294], ["Si", 0.1667, 0.6667, 0.1725], ["Si", 0.3333, 0.0, 0.1725], ["Si", 0.1667, 0.1667, 0.1725], ["Si", 0.3333, 0.5, 0.1725], ["Si", 0.5, 0.8333, 0.1725], ["Si", 0.5, 0.3333, 0.1725], ["Si", 0.6667, 0.6667, 0.1725], ["Si", 0.8333, 0.0, 0.1725], ["Si", 0.6667, 0.1667, 0.1725], ["Si", 0.8333, 0.5, 0.1725], ["Si", 0.0, 0.8333, 0.1725], ["Si", 0.0, 0.3333, 0.1725], ["C", 1.0, 0.5, 0.1868], ["C", 0.1667, 0.8333, 0.1868], ["C", 0.0, 0.0, 0.1868], ["C", 0.1667, 0.3333, 0.1868], ["C", 0.3333, 0.6667, 0.1868], ["C", 0.3333, 0.1667, 0.1868], ["C", 0.5, 0.5, 0.1868], ["C", 0.6667, 0.8333, 0.1868], ["C", 0.5, 1.0, 0.1868], ["C", 0.6667, 0.3333, 0.1868], ["C", 0.8333, 0.6667, 0.1868], ["C", 0.8333, 0.1667, 0.1868], ["Si", 1.0, 0.5, 0.23], ["Si", 0.1667, 0.8333, 0.23], ["Si", 0.0, 0.0, 0.23], ["Si", 0.1667, 0.3333, 0.23], ["Si", 0.3333, 0.6667, 0.23], ["Si", 0.3333, 0.1667, 0.23], ["Si", 0.5, 0.5, 0.23], ["Si", 0.6667, 0.8333, 0.23], ["Si", 0.5, 1.0, 0.23], ["Si", 0.6667, 0.3333, 0.23], ["Si", 0.8333, 0.6667, 0.23], ["Si", 0.8333, 0.1667, 0.23], ["C", 0.1667, 0.6667, 0.2445], ["C", 0.3333, 0.0, 0.2445], ["C", 0.1667, 0.1667, 0.2445], ["C", 0.3333, 0.5, 0.2445], ["C", 0.5, 0.8333, 0.2445], ["C", 0.5, 0.3333, 0.2445], ["C", 0.6667, 0.6667, 0.2445], ["C", 0.8333, 0.0, 0.2445], ["C", 0.6667, 0.1667, 0.2445], ["C", 0.8333, 0.5, 0.2445], ["C", 0.0, 0.8333, 0.2445], ["C", 0.0, 0.3333, 0.2445], ["H", 0.1667, 0.6667, 0.2689], ["H", 0.3333, 0.0, 0.2689], ["H", 0.1667, 0.1667, 0.2689], ["H", 0.3333, 0.5, 0.2689], ["H", 0.5, 0.8333, 0.2689], ["H", 0.5, 0.3333, 0.2689], ["H", 0.6667, 0.6667, 0.2689], ["H", 0.8333, 0.0, 0.2689], ["H", 0.6667, 0.1667, 0.2689], ["H", 0.8333, 0.5, 0.2689], ["H", 0.0, 0.8333, 0.2689], ["H", 0.0, 0.3333, 0.2689], ["O", 0.9901, 0.5043, 0.9618], ["Ti", 0.6584, 0.1885, 0.6961], ["O", 0.4981, 0.4932, 0.9636], ["N", 0.0638, 0.2134, 0.8512], ["O", 0.2931, 0.7744, 0.8407], ["O", 0.1963, 0.4658, 0.7934], ["O", 0.3388, 0.676, 0.9622], ["Hf", 0.9081, 0.781, 0.8136], ["Hf", 0.8477, 0.3402, 0.9323], ["O", 0.6545, 0.305, 0.6647], ["Hf", 0.0264, 0.0111, 0.8775], ["Ti", 0.1542, 0.6457, 0.744], ["Hf", 0.8932, 0.0907, 0.8205], ["O", 0.0286, 0.0134, 0.962], ["O", 0.509, 0.3103, 0.8958], ["N", 0.1875, 0.0131, 0.8508], ["O", 0.6435, 0.336, 0.7818], ["O", 0.7779, 0.6286, 0.7805], ["O", 0.7728, 0.8462, 0.7282], ["O", 0.8216, 0.6673, 0.6624], ["O", 0.1019, 0.2074, 0.7914], ["Hf", 0.479, 0.3021, 0.7462], ["O", 0.5799, 0.7943, 0.7742], ["Hf", 0.6128, 0.6558, 0.7469], ["N", 0.337, 0.1474, 0.9599], ["O", 0.5283, 0.8355, 0.9039], ["N", 0.134, 0.4775, 0.728], ["Ti", 0.182, 0.001, 0.9368], ["Hf", 0.4725, 0.8004, 0.6932], ["O", 0.5018, 0.7063, 0.8344], ["Hf", 0.9959, 0.3556, 0.6925], ["N", 0.8613, 0.9075, 0.844], ["O", 0.4747, 0.6478, 0.7171], ["N", 0.8487, 0.1668, 0.96], ["N", 0.4866, 0.1377, 0.7212], ["O", 0.3252, 0.3108, 0.7224], ["N", 0.8566, 0.4961, 0.9018], ["Hf", 0.0407, 0.1974, 0.9369], ["Ti", 0.828, 0.5126, 0.7518], ["Hf", 0.5871, 0.4633, 0.811], ["Hf", 0.3945, 0.1569, 0.8596], ["N", 0.3207, 0.1811, 0.6644], ["N", 0.83, 0.1686, 0.6686], ["O", 0.3821, 0.34, 0.8336], ["N", 0.1597, 0.8384, 0.6641], ["N", 0.0293, 0.8426, 0.9016], ["O", 0.1645, 0.1465, 0.9098], ["O", 0.6499, 0.9991, 0.7144], ["Ti", 0.3268, 0.3426, 0.6823], ["O", 0.6642, 0.492, 0.7297], ["O", 0.3208, 0.1374, 0.7723], ["Hf", 0.0339, 0.3292, 0.763], ["O", 0.6668, 0.3196, 0.9613], ["O", 0.674, 0.1651, 0.912], ["O", 0.8294, 0.1878, 0.7821], ["Hf", 0.6922, 0.4821, 0.8785], ["O", 0.505, 0.9952, 0.9594], ["Hf", 0.6645, 0.1938, 0.8128], ["Hf", 0.3512, 0.8096, 0.9298], ["O", 0.6564, 0.8468, 0.6648], ["O", 0.1783, 0.6917, 0.9044], ["O", 0.1593, 0.3383, 0.6641], ["O", 0.3379, 0.6754, 0.6619], ["Ti", 0.0028, 0.3423, 0.8673], ["N", 0.9969, 0.5072, 0.6649], ["O", 0.1644, 0.4869, 0.8478], ["Hf", 0.9846, 0.6743, 0.684], ["O", 0.468, 0.0581, 0.8311], ["N", 0.1749, 0.8328, 0.9581], ["N", 0.0054, 0.3262, 0.9081], ["N", 0.967, 0.1453, 0.7305], ["O", 0.0159, 0.6904, 0.8345], ["Hf", 0.9926, 0.6744, 0.9306], ["O", 0.6452, 0.6321, 0.8983], ["O", 0.9825, 0.9946, 0.6637], ["N", 0.8366, 0.667, 0.9601], ["Hf", 0.4669, 0.8489, 0.8116], ["N", 0.3468, 0.0052, 0.902], ["Hf", 0.8469, 0.0022, 0.6934], ["O", 0.5447, 0.0229, 0.7759], ["Hf", 0.7283, 0.9919, 0.7574], ["O", 0.1761, 0.9808, 0.726], ["O", 0.4846, 0.9971, 0.6655], ["O", 0.6245, 0.3316, 0.8414], ["Hf", 0.1389, 0.6143, 0.8139], ["O", 0.9825, 0.4993, 0.7768], ["Hf", 0.6962, 0.993, 0.93], ["Ti", 0.2149, 0.3512, 0.825], ["O", 0.8501, 0.2697, 0.8387], ["O", 0.8777, 0.9577, 0.7836], ["Hf", 0.658, 0.7683, 0.8633], ["O", 0.8148, 0.3271, 0.7203], ["N", 0.6707, 0.8394, 0.9614], ["O", 0.6742, 0.9995, 0.8251], ["O", 0.3155, 0.8246, 0.7199], ["Hf", 0.0897, 0.0485, 0.7602], ["Hf", 0.4991, 0.1748, 0.9303], ["Hf", 0.6575, 0.66, 0.944], ["O", 0.4821, 0.4883, 0.6628], ["Hf", 0.344, 0.9667, 0.7577], ["O", 0.0733, 0.8837, 0.7834], ["Hf", 0.179, 0.8327, 0.8709], ["Hf", 0.3034, 0.0115, 0.6897], ["N", 0.9827, 0.6498, 0.7302], ["O", 0.4813, 0.473, 0.7738], ["N", 0.2706, 0.7611, 0.7801], ["O", 0.8556, 0.004, 0.905], ["O", 0.178, 0.3411, 0.9645], ["N", 0.7097, 0.6197, 0.8413]]}, "structure_after_r2scan": {"lattice_angstrom": [[9.228, 5.328, 0.0], [-9.228, 5.328, 0.0], [0.0, 0.0, 43.78]], "sites_fractional": [["Si", 0.998, 0.5035, 0.6257], ["Si", 0.1645, 0.8348, 0.6254], ["Si", 0.9964, 0.9983, 0.626], ["Si", 0.1622, 0.3342, 0.6248], ["Si", 0.3306, 0.6676, 0.6252], ["Si", 0.3304, 0.1706, 0.6251], ["Si", 0.4973, 0.4998, 0.6254], ["Si", 0.6634, 0.8356, 0.6265], ["Si", 0.4967, 0.0001, 0.6264], ["Si", 0.6637, 0.3299, 0.6272], ["Si", 0.8276, 0.6669, 0.6251], ["Si", 0.8306, 0.1668, 0.6284], ["C", 0.1652, 0.668, 0.611], ["C", 0.3324, 0.0029, 0.6118], ["C", 0.1622, 0.1671, 0.6115], ["C", 0.3303, 0.4998, 0.6114], ["C", 0.4979, 0.835, 0.6117], ["C", 0.5002, 0.3346, 0.6117], ["C", 0.6622, 0.6684, 0.6121], ["C", 0.8308, 0.0009, 0.6123], ["C", 0.6647, 0.1649, 0.6125], ["C", 0.8286, 0.4989, 0.612], ["C", 0.9967, 0.8331, 0.6111], ["C", 0.996, 0.3339, 0.6123], ["Si", 0.1663, 0.6668, 0.5683], ["Si", 0.3335, 0.0005, 0.5685], ["Si", 0.1656, 0.1665, 0.5683], ["Si", 0.3326, 0.4998, 0.5683], ["Si", 0.4999, 0.8341, 0.5685], ["Si", 0.5005, 0.3335, 0.5685], ["Si", 0.6658, 0.6671, 0.5685], ["Si", 0.8326, 0.0003, 0.5689], ["Si", 0.6665, 0.166, 0.569], ["Si", 0.8322, 0.4994, 0.5687], ["Si", 0.9994, 0.8333, 0.5684], ["Si", 0.9989, 0.333, 0.5687], ["C", 0.1667, 0.5, 0.5542], ["C", 0.3333, 0.8333, 0.5542], ["C", 0.1667, 1.0, 0.5542], ["C", 0.3333, 0.3333, 0.5542], ["C", 0.5, 0.6667, 0.5542], ["C", 0.5, 0.1667, 0.5542], ["C", 0.6667, 0.5, 0.5542], ["C", 0.8333, 0.8333, 0.5542], ["C", 0.6667, 1.0, 0.5542], ["C", 0.8333, 0.3333, 0.5542], ["C", 0.0, 0.6667, 0.5542], ["C", 0.0, 0.1667, 0.5542], ["Si", 0.1667, 0.5, 0.5109], ["Si", 0.3333, 0.8333, 0.5109], ["Si", 0.1667, 1.0, 0.5109], ["Si", 0.3333, 0.3333, 0.5109], ["Si", 0.5, 0.6667, 0.5109], ["Si", 0.5, 0.1667, 0.5109], ["Si", 0.6667, 0.5, 0.5109], ["Si", 0.8333, 0.8333, 0.5109], ["Si", 0.6667, 1.0, 0.5109], ["Si", 0.8333, 0.3333, 0.5109], ["Si", 0.0, 0.6667, 0.5109], ["Si", 0.0, 0.1667, 0.5109], ["C", 0.1667, 0.6667, 0.4965], ["C", 0.3333, 0.0, 0.4965], ["C", 0.1667, 0.1667, 0.4965], ["C", 0.3333, 0.5, 0.4965], ["C", 0.5, 0.8333, 0.4965], ["C", 0.5, 0.3333, 0.4965], ["C", 0.6667, 0.6667, 0.4965], ["C", 0.8333, 0.0, 0.4965], ["C", 0.6667, 0.1667, 0.4965], ["C", 0.8333, 0.5, 0.4965], ["C", 0.0, 0.8333, 0.4965], ["C", 0.0, 0.3333, 0.4965], ["Si", 0.1667, 0.6667, 0.4534], ["Si", 0.3333, 0.0, 0.4534], ["Si", 0.1667, 0.1667, 0.4534], ["Si", 0.3333, 0.5, 0.4534], ["Si", 0.5, 0.8333, 0.4534], ["Si", 0.5, 0.3333, 0.4534], ["Si", 0.6667, 0.6667, 0.4534], ["Si", 0.8333, 0.0, 0.4534], ["Si", 0.6667, 0.1667, 0.4534], ["Si", 0.8333, 0.5, 0.4534], ["Si", 0.0, 0.8333, 0.4534], ["Si", 0.0, 0.3333, 0.4534], ["C", 1.0, 0.5, 0.4392], ["C", 0.1667, 0.8333, 0.4392], ["C", 0.0, 0.0, 0.4392], ["C", 0.1667, 0.3333, 0.4392], ["C", 0.3333, 0.6667, 0.4392], ["C", 0.3333, 0.1667, 0.4392], ["C", 0.5, 0.5, 0.4392], ["C", 0.6667, 0.8333, 0.4392], ["C", 0.5, 1.0, 0.4392], ["C", 0.6667, 0.3333, 0.4392], ["C", 0.8333, 0.6667, 0.4392], ["C", 0.8333, 0.1667, 0.4392], ["Si", 1.0, 0.5, 0.3959], ["Si", 0.1667, 0.8333, 0.3959], ["Si", 0.0, 0.0, 0.3959], ["Si", 0.1667, 0.3333, 0.3959], ["Si", 0.3333, 0.6667, 0.3959], ["Si", 0.3333, 0.1667, 0.3959], ["Si", 0.5, 0.5, 0.3959], ["Si", 0.6667, 0.8333, 0.3959], ["Si", 0.5, 1.0, 0.3959], ["Si", 0.6667, 0.3333, 0.3959], ["Si", 0.8333, 0.6667, 0.3959], ["Si", 0.8333, 0.1667, 0.3959], ["C", 0.1667, 0.6667, 0.3815], ["C", 0.3333, 0.0, 0.3815], ["C", 0.1667, 0.1667, 0.3815], ["C", 0.3333, 0.5, 0.3815], ["C", 0.5, 0.8333, 0.3815], ["C", 0.5, 0.3333, 0.3815], ["C", 0.6667, 0.6667, 0.3815], ["C", 0.8333, 0.0, 0.3815], ["C", 0.6667, 0.1667, 0.3815], ["C", 0.8333, 0.5, 0.3815], ["C", 0.0, 0.8333, 0.3815], ["C", 0.0, 0.3333, 0.3815], ["H", 0.1667, 0.6667, 0.3571], ["H", 0.3333, 0.0, 0.3571], ["H", 0.1667, 0.1667, 0.3571], ["H", 0.3333, 0.5, 0.3571], ["H", 0.5, 0.8333, 0.3571], ["H", 0.5, 0.3333, 0.3571], ["H", 0.6667, 0.6667, 0.3571], ["H", 0.8333, 0.0, 0.3571], ["H", 0.6667, 0.1667, 0.3571], ["H", 0.8333, 0.5, 0.3571], ["H", 0.0, 0.8333, 0.3571], ["H", 0.0, 0.3333, 0.3571], ["Si", 0.0004, 0.4991, 0.9998], ["Si", 0.1692, 0.8312, 0.9989], ["Si", 0.0048, 0.9994, 0.0004], ["Si", 0.1734, 0.3381, 0.0024], ["Si", 0.3355, 0.6655, 0.0005], ["Si", 0.335, 0.163, 0.9992], ["Si", 0.4996, 0.4964, 0.0011], ["Si", 0.6696, 0.8347, 0.0001], ["Si", 0.5021, 0.9973, 0.9993], ["Si", 0.6683, 0.3304, 0.9995], ["Si", 0.8354, 0.6656, 0.9994], ["Si", 0.8387, 0.1639, 0.999], ["C", 0.1672, 0.6647, 0.0139], ["C", 0.3358, 0.9974, 0.0138], ["C", 0.1704, 0.1672, 0.0145], ["C", 0.3378, 0.5021, 0.0156], ["C", 0.502, 0.8333, 0.0144], ["C", 0.5015, 0.33, 0.0138], ["C", 0.6682, 0.6657, 0.0143], ["C", 0.8379, 0.9992, 0.0144], ["C", 0.6696, 0.1642, 0.0133], ["C", 0.8335, 0.4979, 0.014], ["C", 0.0031, 0.8323, 0.0139], ["C", 0.002, 0.3336, 0.0142], ["Si", 0.1664, 0.6664, 0.0572], ["Si", 0.3337, 0.9992, 0.0571], ["Si", 0.1674, 0.1664, 0.0575], ["Si", 0.3343, 0.5008, 0.0581], ["Si", 0.5002, 0.8336, 0.0574], ["Si", 0.5001, 0.3323, 0.0572], ["Si", 0.667, 0.6667, 0.0573], ["Si", 0.8342, 0.9999, 0.0574], ["Si", 0.6671, 0.1659, 0.057], ["Si", 0.833, 0.4995, 0.0572], ["Si", 0.0005, 0.8331, 0.0572], ["Si", 0.9997, 0.3333, 0.0574], ["C", 0.1667, 0.5, 0.0718], ["C", 0.3333, 0.8333, 0.0718], ["C", 0.1667, 1.0, 0.0718], ["C", 0.3333, 0.3333, 0.0718], ["C", 0.5, 0.6667, 0.0718], ["C", 0.5, 0.1667, 0.0718], ["C", 0.6667, 0.5, 0.0718], ["C", 0.8333, 0.8333, 0.0718], ["C", 0.6667, 1.0, 0.0718], ["C", 0.8333, 0.3333, 0.0718], ["C", 0.0, 0.6667, 0.0718], ["C", 0.0, 0.1667, 0.0718], ["Si", 0.1667, 0.5, 0.115], ["Si", 0.3333, 0.8333, 0.115], ["Si", 0.1667, 1.0, 0.115], ["Si", 0.3333, 0.3333, 0.115], ["Si", 0.5, 0.6667, 0.115], ["Si", 0.5, 0.1667, 0.115], ["Si", 0.6667, 0.5, 0.115], ["Si", 0.8333, 0.8333, 0.115], ["Si", 0.6667, 1.0, 0.115], ["Si", 0.8333, 0.3333, 0.115], ["Si", 0.0, 0.6667, 0.115], ["Si", 0.0, 0.1667, 0.115], ["C", 0.1667, 0.6667, 0.1294], ["C", 0.3333, 0.0, 0.1294], ["C", 0.1667, 0.1667, 0.1294], ["C", 0.3333, 0.5, 0.1294], ["C", 0.5, 0.8333, 0.1294], ["C", 0.5, 0.3333, 0.1294], ["C", 0.6667, 0.6667, 0.1294], ["C", 0.8333, 0.0, 0.1294], ["C", 0.6667, 0.1667, 0.1294], ["C", 0.8333, 0.5, 0.1294], ["C", 0.0, 0.8333, 0.1294], ["C", 0.0, 0.3333, 0.1294], ["Si", 0.1667, 0.6667, 0.1725], ["Si", 0.3333, 0.0, 0.1725], ["Si", 0.1667, 0.1667, 0.1725], ["Si", 0.3333, 0.5, 0.1725], ["Si", 0.5, 0.8333, 0.1725], ["Si", 0.5, 0.3333, 0.1725], ["Si", 0.6667, 0.6667, 0.1725], ["Si", 0.8333, 0.0, 0.1725], ["Si", 0.6667, 0.1667, 0.1725], ["Si", 0.8333, 0.5, 0.1725], ["Si", 0.0, 0.8333, 0.1725], ["Si", 0.0, 0.3333, 0.1725], ["C", 1.0, 0.5, 0.1868], ["C", 0.1667, 0.8333, 0.1868], ["C", 0.0, 0.0, 0.1868], ["C", 0.1667, 0.3333, 0.1868], ["C", 0.3333, 0.6667, 0.1868], ["C", 0.3333, 0.1667, 0.1868], ["C", 0.5, 0.5, 0.1868], ["C", 0.6667, 0.8333, 0.1868], ["C", 0.5, 1.0, 0.1868], ["C", 0.6667, 0.3333, 0.1868], ["C", 0.8333, 0.6667, 0.1868], ["C", 0.8333, 0.1667, 0.1868], ["Si", 1.0, 0.5, 0.23], ["Si", 0.1667, 0.8333, 0.23], ["Si", 0.0, 0.0, 0.23], ["Si", 0.1667, 0.3333, 0.23], ["Si", 0.3333, 0.6667, 0.23], ["Si", 0.3333, 0.1667, 0.23], ["Si", 0.5, 0.5, 0.23], ["Si", 0.6667, 0.8333, 0.23], ["Si", 0.5, 1.0, 0.23], ["Si", 0.6667, 0.3333, 0.23], ["Si", 0.8333, 0.6667, 0.23], ["Si", 0.8333, 0.1667, 0.23], ["C", 0.1667, 0.6667, 0.2445], ["C", 0.3333, 0.0, 0.2445], ["C", 0.1667, 0.1667, 0.2445], ["C", 0.3333, 0.5, 0.2445], ["C", 0.5, 0.8333, 0.2445], ["C", 0.5, 0.3333, 0.2445], ["C", 0.6667, 0.6667, 0.2445], ["C", 0.8333, 0.0, 0.2445], ["C", 0.6667, 0.1667, 0.2445], ["C", 0.8333, 0.5, 0.2445], ["C", 0.0, 0.8333, 0.2445], ["C", 0.0, 0.3333, 0.2445], ["H", 0.1667, 0.6667, 0.2689], ["H", 0.3333, 0.0, 0.2689], ["H", 0.1667, 0.1667, 0.2689], ["H", 0.3333, 0.5, 0.2689], ["H", 0.5, 0.8333, 0.2689], ["H", 0.5, 0.3333, 0.2689], ["H", 0.6667, 0.6667, 0.2689], ["H", 0.8333, 0.0, 0.2689], ["H", 0.6667, 0.1667, 0.2689], ["H", 0.8333, 0.5, 0.2689], ["H", 0.0, 0.8333, 0.2689], ["H", 0.0, 0.3333, 0.2689], ["O", 0.9865, 0.4982, 0.9617], ["Ti", 0.6648, 0.1899, 0.6955], ["O", 0.5, 0.4952, 0.9637], ["N", 0.0754, 0.2102, 0.8503], ["O", 0.3007, 0.7702, 0.8409], ["O", 0.206, 0.4627, 0.7931], ["O", 0.3354, 0.6709, 0.9635], ["Hf", 0.9268, 0.7804, 0.812], ["Hf", 0.8451, 0.3322, 0.932], ["O", 0.6579, 0.3069, 0.6647], ["Hf", 0.0326, 0.0068, 0.8768], ["Ti", 0.1655, 0.6437, 0.7432], ["Hf", 0.9078, 0.0887, 0.8185], ["O", 0.0272, 0.013, 0.9622], ["O", 0.5112, 0.3022, 0.8953], ["N", 0.1964, 0.0081, 0.8512], ["O", 0.6563, 0.3347, 0.7809], ["O", 0.7923, 0.6261, 0.7805], ["O", 0.7773, 0.8444, 0.7273], ["O", 0.8253, 0.6685, 0.6625], ["O", 0.1139, 0.2067, 0.7907], ["Hf", 0.49, 0.3012, 0.7458], ["O", 0.5917, 0.7937, 0.7745], ["Hf", 0.6185, 0.6554, 0.7462], ["N", 0.3335, 0.1443, 0.9598], ["O", 0.5151, 0.8296, 0.9072], ["N", 0.1424, 0.4749, 0.727], ["Ti", 0.1797, 0.9956, 0.9369], ["Hf", 0.4788, 0.801, 0.693], ["O", 0.5218, 0.7193, 0.8367], ["Hf", 0.002, 0.3602, 0.6912], ["N", 0.8817, 0.9077, 0.8406], ["O", 0.4789, 0.6487, 0.7173], ["N", 0.8524, 0.1615, 0.9595], ["N", 0.4953, 0.1382, 0.7204], ["O", 0.337, 0.315, 0.7225], ["N", 0.8561, 0.4906, 0.9026], ["Hf", 0.0524, 0.2041, 0.9395], ["Ti", 0.838, 0.5114, 0.7509], ["Hf", 0.6047, 0.4646, 0.8103], ["Hf", 0.4031, 0.1533, 0.859], ["N", 0.3232, 0.1816, 0.6645], ["N", 0.8336, 0.1694, 0.6686], ["O", 0.3953, 0.3403, 0.8333], ["N", 0.1634, 0.8385, 0.6643], ["N", 0.0318, 0.8401, 0.9017], ["O", 0.1554, 0.1393, 0.9104], ["O", 0.6566, 0.9989, 0.7143], ["Ti", 0.3298, 0.3425, 0.6825], ["O", 0.6752, 0.4945, 0.7295], ["O", 0.3333, 0.1411, 0.7719], ["Hf", 0.0441, 0.3282, 0.7621], ["O", 0.6672, 0.3154, 0.9614], ["O", 0.6717, 0.1571, 0.9126], ["O", 0.8399, 0.1882, 0.7807], ["Hf", 0.6947, 0.4762, 0.8783], ["O", 0.502, 0.9931, 0.9602], ["Hf", 0.6764, 0.193, 0.8121], ["Hf", 0.3461, 0.8052, 0.9319], ["O", 0.6599, 0.8468, 0.6645], ["O", 0.1754, 0.685, 0.9054], ["O", 0.1624, 0.3386, 0.6639], ["O", 0.3413, 0.6754, 0.6623], ["Ti", 0.0141, 0.3373, 0.8665], ["N", 0.9993, 0.5122, 0.665], ["O", 0.1803, 0.4836, 0.8479], ["Hf", 0.9885, 0.6786, 0.6843], ["O", 0.4818, 0.0535, 0.8322], ["N", 0.168, 0.8295, 0.9589], ["N", 0.9947, 0.3035, 0.907], ["N", 0.9757, 0.1443, 0.7299], ["O", 0.0263, 0.6855, 0.834], ["Hf", 0.989, 0.6693, 0.9311], ["O", 0.6459, 0.6228, 0.8979], ["O", 0.9875, 0.9951, 0.6635], ["N", 0.8332, 0.6644, 0.9601], ["Hf", 0.4781, 0.8498, 0.8126], ["N", 0.3456, 0.9983, 0.9036], ["Hf", 0.8523, 0.0029, 0.693], ["O", 0.5478, 0.0209, 0.7758], ["Hf", 0.7349, 0.9899, 0.757], ["O", 0.1861, 0.982, 0.7252], ["O", 0.489, 0.9969, 0.6653], ["O", 0.6348, 0.3287, 0.8408], ["Hf", 0.1503, 0.6109, 0.8138], ["O", 0.9955, 0.4988, 0.7759], ["Hf", 0.6944, 0.9834, 0.928], ["Ti", 0.2278, 0.3502, 0.8245], ["O", 0.864, 0.2711, 0.8378], ["O", 0.8926, 0.9568, 0.7813], ["Hf", 0.685, 0.772, 0.8634], ["O", 0.8218, 0.3283, 0.7196], ["N", 0.6719, 0.8383, 0.9613], ["O", 0.6909, 0.0039, 0.8226], ["O", 0.3217, 0.8233, 0.7202], ["Hf", 0.1009, 0.0508, 0.7591], ["Hf", 0.4971, 0.1693, 0.9309], ["Hf", 0.6565, 0.659, 0.9432], ["O", 0.4832, 0.4879, 0.6629], ["Hf", 0.3434, 0.9599, 0.7586], ["O", 0.0974, 0.8881, 0.7821], ["Hf", 0.1853, 0.8262, 0.8717], ["Hf", 0.3122, 0.0138, 0.689], ["N", 0.9952, 0.6516, 0.7305], ["O", 0.4948, 0.4748, 0.774], ["N", 0.2818, 0.756, 0.7802], ["O", 0.8148, 0.948, 0.8977], ["O", 0.1867, 0.3526, 0.9653], ["N", 0.7269, 0.6199, 0.8411]]}, "definitions": "The barrier for holes is the channel's valence edge less the insulator's, and that for electrons is the insulator's conduction edge less the channel's. By our own rule, the glass's valence edge passes over one filled level for every 20 anions, which in oxides usually puts it 0.2 to 0.7 eV under the highest, and with nitrogen can put it further. Its conduction edge passes over up to as many empty levels that are spread over fewer than ten atoms.", "run_times": ["r²SCAN and HSE06 on the channel's crystal (8 atoms): 8 s on 16 vCPUs (Intel Xeon).", "melt, quench and vibrations of the glass with PET-MAD, 6 runs (104 atoms): 1,511 to 1,883 s each on 4 vCPUs (AMD EPYC).", "r²SCAN relaxation of the glass in the DFT code, 6 runs (104 atoms): 272 to 624 s each on 16 vCPUs (AMD EPYC, Intel Xeon).", "levels of the glass in the DFT code, once with HSE06 and twice with dielectric-dependent PBE0, 6 runs (104 atoms): 432 to 703 s each on 16 vCPUs (AMD EPYC, Intel Xeon).", "melt and quench of the insulator on the channel with PET-MAD, 10 runs (277 atoms): 632 to 1,526 s each on 16 vCPUs (AMD EPYC, Intel Xeon).", "r²SCAN relaxation of the stack in the DFT code, 10 runs (373 atoms): 254 to 580 s each on 16 vCPUs (AMD EPYC, Intel Xeon)."]}